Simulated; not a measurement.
{"formula": "Ba3Pd2Ga9", "space_group": "Immm", "property": "optical response and colour of a metal", "method": {"name": "r²SCAN", "program": "dft", "known_error": "In our tests on 21 metals, its reflectance near 633 nm missed the measured one by 4 percentage points in the median, but by 19 to 28 in copper, TiN and AuAl₂, and in an earlier test by 38 in VN."}, "notes": ["The spectrum is that of independent particles, without local fields or spin–orbit coupling. The free electrons' damping isn't calculated, but taken as 0.1 eV. The transitions between bands are smeared by 0.1 eV, and their lifetimes, which would smooth peaks and dips, are left out.", "A reflectance is a flat surface's at normal incidence, and the colour is that of its mirror reflection in daylight. They and ε are means over polarisations. The film is free-standing and has that mean ε, and the sunlight is AM1.5G. The sphere is far smaller than the wavelength, and a value for a range is a mean over photon energy.", "The lowest plasmon is taken as the first energy at which ε₁ rises through zero with an ε₂ under 2, or under 5 if that zero is sharp. The strongest peak of energy loss can lie far higher. Over 8 eV ε₁ often grazes zero, so the plasmon can be many eV wide, and another zero could have counted. Its energy hasn't been tested against measurement."], "structure": {"cell": {"a": 4.379, "b": 11.536, "c": 12.682}, "sites": [["Ba", "2a", 0, 0, 0], ["Ba", "4i", 0, 0, 0.298], ["Pd", "4h", 0, 0.2203, 0.5], ["Ga", "2d", 0.5, 0, 0.5], ["Ga", "8l", 0, 0.2959, 0.1125], ["Ga", "8l", 0, 0.3203, 0.3221]], "relaxed_in": "r²SCAN", "starting_structure": "a calculated one from the Alexandria database"}, "values": {"unscreened_plasma_energy_of_free_electrons_eV": 3.31, "least_unscreened_plasma_energy_over_polarisations_eV": 3.03, "polarisation_of_plasmon_and_onset": "along a", "lowest_plasmon_eV": 11.72, "interband_onset_eV": null, "reflectance_percent": {"450 nm": 54, "550 nm": 57, "633 nm": 59, "650 nm": 59}, "permittivity_at_633_nm": {"ε1": -2.8, "ε2": 24}, "interband_ε2": {"0.5 eV": 53, "0.75 eV": 35, "1 eV": 31, "1.25 eV": 29, "1.5 eV": 26, "2 eV": 23, "3 eV": 11, "5 eV": 6.2}, "plasmonic_quality_−ε1/ε2_at_633_nm": 0.12, "colour_CIELAB": {"L*": 81, "a*": 0, "b*": 3, "C*": 3}, "sunlight_absorbed_by_an_opaque_piece_percent": 42, "daylight_through_a_10_nm_film_percent": 22, "width_of_hyperbolic_range_eV": 0.0, "absorption_of_a_small_sphere_in_water_um2_per_um3": {"400 to 700 nm": 17, "700 to 1350 nm": 4.9}, "mean_interband_ε2_from_800_to_2500_nm": 33}, "ground_state": {"method": "r²SCAN", "program": "dft", "energy_above_hull_meV_per_atom": 74, "magnetic_order": "none"}, "notes_on_the_results": {"notes": ["The free electrons' plasma energy is 3.31 eV (3.7 along a, 3.0 along b and 3.1 along c). The plasmon is given for light polarised along a, where the crystal conducts best. That polarisation's ε₁ first rises through zero at 0.86 eV, but with an ε₂ of 26 that is too damped to count as a plasmon. The lowest zero that is sharp, or has little loss, is the plasmon at 11.72 eV.", "For light polarised along a, the ε₂ of the transitions between bands is already over 1 at 0.3 eV, the lowest energy that is looked at, so no onset is given. A clear window, in which it stays under 1 just above the plasmon, is looked for only where the plasmon lies under 5 eV.", "At 633 nm, depending on the polarisation, it reflects 57% along a, 59% along b and 60% along c, a contrast of 3 points.", "The absorption of a small sphere of it in water has no strong, clear peak between 0.5 and 5 eV, but rises to 83 μm² per μm³ by 5 eV. The sphere's plasmon needs ε₁ near −3.5 and a small ε₂.", "From 0.66 eV to 1.08 eV, ε₁ is negative for one polarisation and positive for another, and that is the widest of several such stretches. But to count as hyperbolic it has to be larger in size than ε₂ in both, and no such range is 0.05 eV wide. Within that stretch it comes nearest at 0.98 eV, where ε is 3.5 + 26i along a, −4.0 + 29i along b and 0.89 + 42i along c."]}, "run_times": {"this_property": ["r²SCAN single point with independent-particle optics (14 atoms, 192 k-points, 208 bands, k·p interpolation between the k-points): 4.8 min on 4 vCPUs (Intel Xeon)."]}}